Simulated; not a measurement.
{"formula": "SrYCuTe2Se", "space_group": "Cmcm", "property": "electronic permittivity and Born charges", "method": {"name": "HSE06 perturbation theory, with the ions held, on the structure from r²SCAN+rVV10", "program": "dft", "known_error": "In our tests of HSE06 on 19 crystals without moments, the electronic permittivity was typically 2% from the measured one, and at worst 35% too low."}, "notes": ["The indices and the reflectance, at normal incidence, hold well below the gap and above the vibrations, and the polarisability is by Clausius and Mossotti's relation. A single permittivity is a mean over directions, and the single index and the reflectance follow from the mean electronic permittivity. The principal indices are listed lowest first, and the birefringence is their spread.", "Tensors have x along a and y in the plane of a and b, and a Born tensor is that of the atom at its site's listed position, with a row for each direction of the field.", "The structure's stability wasn't tested in HSE06.", "The values leave out spin–orbit coupling.", "The remaining notes are on the crystal's structure and ground state.", "r²SCAN+rVV10 puts Cu's and Ag's filled d levels too high, so such a compound's gap is typically 0.6 to 1.1 eV too narrow, and can close.", "With spin–orbit coupling a gap in r²SCAN+rVV10 is usually too narrow, so it needn't be nearer the real one than the gap without."], "caution": "Some of these results are doubtful; see the notes after them.", "values": {"electronic_permittivity": 7.57, "refractive_index": 2.75, "principal_refractive_indices": [2.708, 2.751, 2.796], "birefringence": 0.088, "reflectance_below_the_gap": 0.218, "electronic_polarisability_Å3_per_formula_unit": 26.8, "electronic_permittivity_tensor": [[7.82, 0, 0], [0, 7.34, 0], [0, 0, 7.57]], "born_charges_e": [{"site": "Sr", "mean": 2.84, "tensor": [[2.47, 0, 0], [0, 3.32, 0], [0, 0, 2.74]]}, {"site": "Y", "mean": 3.73, "tensor": [[4.35, 0, 0], [0, 2.68, 0.54], [0, 0.25, 4.15]]}, {"site": "Cu", "mean": 0.61, "tensor": [[0.74, 0, 0], [0, 0.57, 0], [0, 0, 0.51]]}, {"site": "Te", "mean": -2.32, "tensor": [[-2.65, 0, 0], [0, -2.24, 0.27], [0, 0.42, -2.07]]}, {"site": "Se", "mean": -2.53, "tensor": [[-2.25, 0, 0], [0, -2.09, 0], [0, 0, -3.26]]}]}, "structure": {"cell": {"a": 4.257, "b": 14.279, "c": 10.74}, "sites": [["Sr", "4c", 0, 0.2684, 0.25], ["Y", "4a", 0, 0, 0], ["Cu", "4c", 0, 0.5256, 0.25], ["Te", "8f", 0, 0.3551, 0.5647], ["Se", "4c", 0, 0.9302, 0.25]], "relaxed_in": "r²SCAN+rVV10", "starting_structure": "a calculated one from the Open Quantum Materials Database"}, "ground_state": {"method": "r²SCAN+rVV10", "program": "dft", "energy_above_hull_meV_per_atom": 8, "magnetic_order": "none"}, "notes_on_the_results": {"notes": ["Those differ slightly, which adds to the error of any difference between the runs, and can by itself fail a check.", "The field's first k-mesh was too coarse, so HSE06's response is from a finer one.", "Where the gap without exact exchange is narrow or closed, as it is here, HSE06's electronic permittivity can be far off."]}, "run_times": {"this_property": ["HSE06 single point (12 atoms, 24 k-points): 22 s on 16 vCPUs (AMD EPYC).", "HSE06 DFPT permittivity and Born charges with their ground state (12 atoms, 24 k-points): 15 min on 32 vCPUs (AMD EPYC).", "r²SCAN DFPT permittivity and Born charges with their ground state (12 atoms, 24 k-points): 95 s on 16 vCPUs (Intel Xeon).", "r²SCAN DFPT permittivity and Born charges with their ground state (12 atoms, 80 k-points, 240-point k-mesh for the density and further k-points of its own for the field's response): 2.7 min on 16 vCPUs (AMD EPYC).", "HSE06 DFPT permittivity and Born charges with their ground state (12 atoms, 108 k-points, further k-points of its own for the field's response): 4.9 min on 32 vCPUs (AMD EPYC).", "Together these used 12 vCPU-hours."]}}